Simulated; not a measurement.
{"formula": "K3LuIr2O9", "space_group": "P6_3/mmc", "property": "electric field gradients and quadrupole couplings", "method": {"name": "r²SCAN", "program": "dft", "known_error": "These runs use the DFT code's usual PAW data, as the ground state did."}, "notes": ["The gradients are for atoms at rest. Vzz is the tensor's principal value of largest size. A coupling is the size of eQVzz/h, for the isotope's tabulated quadrupole moment Q (Stone, IAEA, INDC(NDS)-0833, 2021). A site's number counts its element's sites in the structure's order.", "Spin–orbit coupling is left out, which can move the gradients at and beside Lu and Ir. In our tests it moved some heavy elements' by next to nothing, and Bi's in Bi₂Se₃ by over half.", "The gradients are those of the magnetic state, whose order, uneven filling of the orbitals or slight distortion can give a site a gradient or an asymmetry that the structure's symmetry forbids. Where it makes a site's atoms differ, the largest is given. An NQR line leaves out the hyperfine field of that order, which would split it.", "The gradient at Ir depends on how its open d shell is filled, which spin–orbit coupling, left out here, can change. In our tests on four salts of Fe with nearly degenerate d orbitals, the splittings were mostly 1.6 to 3 times too large.", "The remaining notes are on the crystal's structure and ground state.", "With spin–orbit coupling a gap in r²SCAN is usually too narrow, so it needn't be nearer the real one than the gap without.", "The magnetic orders were compared without spin–orbit coupling, which is strong on Ir, and can change which is lowest.", "r²SCAN can choose the wrong magnetic order, or give one to a crystal that really has none."], "caution": "The crystal's structure or ground state is in some doubt; see the notes after the results.", "values": {"sites": {"K1": {"Vzz_1e21_V_per_m2": 0.68, "asymmetry": 0.0, "isotope": "39K", "quadrupole_coupling_size_MHz": 0.99, "highest_NQR_line_MHz": 0.495}, "K2": {"Vzz_1e21_V_per_m2": 0.22, "asymmetry": 0.0, "isotope": "39K", "quadrupole_coupling_size_MHz": 0.318, "highest_NQR_line_MHz": 0.159}, "Lu": {"Vzz_1e21_V_per_m2": 6.04, "asymmetry": 0.0, "isotope": "175Lu", "quadrupole_coupling_size_MHz": 510, "highest_NQR_line_MHz": 109}, "Ir": {"Vzz_1e21_V_per_m2": -4.37, "asymmetry": 0.0, "Vzz_axis": "along c", "isotope": "191Ir", "quadrupole_coupling_size_MHz": 86.3, "highest_NQR_line_MHz": 43.2}, "O1": {"Vzz_1e21_V_per_m2": -9.23, "asymmetry": 0.3, "isotope": "17O", "quadrupole_coupling_size_MHz": 5.71, "highest_NQR_line_MHz": 1.68}, "O2": {"Vzz_1e21_V_per_m2": 7.05, "asymmetry": 0.15, "isotope": "17O", "quadrupole_coupling_size_MHz": 4.36, "highest_NQR_line_MHz": 1.3}}}, "structure": {"cell": {"a": 5.869, "c": 14.357}, "sites": [["K", "2b", 0, 0, 0.25], ["K", "4f", "1/3", "2/3", 0.104], ["Lu", "2a", 0, 0, 0], ["Ir", "4f", "1/3", "2/3", 0.6531], ["O", "6h", 0.5265, 0.053, 0.25], ["O", "12k", 0.1765, 0.353, 0.5848]], "relaxed_in": "r²SCAN", "starting_structure": "a guess, made by putting other elements into another crystal's structure, and relaxing or resizing it with learned potentials"}, "ground_state": {"method": "r²SCAN", "program": "dft", "energy_above_hull_meV_per_atom": 0, "magnetic_order": "antiferromagnetic", "kind_of_order_is_decided_in_this_method": false}, "notes_on_the_results": {"notes": ["By Löwdin's projections in the DFT code, Ir's d orbitals hold 6.60 electrons, and dxy + dx²−y² − (dxz + dyz)/2 − dz² is +0.02, with z along the axis of Vzz. These counts move charge from anions to cations, so they compare only between sites with like neighbours, and to about 0.03 electron. A positive imbalance makes Vzz more positive, but uneven p orbitals, which aren't counted, often outweigh it.", "The gradient at Ir is less sure than the known error says.", "The remaining notes are on the crystal's structure and ground state.", "The magnetic order is undecided, since the states that were compared may fill their orbitals differently.", "The ground state's band edges weren't searched for again with spin–orbit coupling, so its gap with that may be too wide.", "Without a U, the gap in r²SCAN of a compound with moments on an open d shell can be several times too narrow."]}, "run_times": {"this_property": ["r²SCAN single point with electric field gradients (30 atoms, 147 k-points, spin-polarised): 4.3 min on 16 vCPUs (Intel Xeon).", "r²SCAN single point (30 atoms, 147 k-points, spin-polarised): 2.5 min on 16 vCPUs (Intel Xeon).", "Together these used 1.8 vCPU-hours."]}}